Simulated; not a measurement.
{"material": "amorphous Sc₂Si₂O₇ on Ge", "family": "amorphous insulators on silicon, germanium and other cubic channels", "design": {"channel": "Ge", "host": "Sc", "guest": "Si", "share": 0.5, "nitrogen": 0}, "what": "one cell of amorphous Sc₂Si₂O₇", "formula": "Sc20O70Si20", "method": "Quenched from the melt with the learned potential PET-MAD, which also gave the vibrations, and relaxed with its cell in r²SCAN (our DFT code). The gap with vibrations is from one snapshot, so its difference from the gap at rest is noisy. A gap is at Γ. It passes over one filled level for every 20 anions, and up to as many empty ones that are spread over fewer than ten atoms. The optical permittivity is from r²SCAN in VASP.", "check_against_measurements": {"summary": "This method failed its check, against internal photoemission from one group on 12 channels and photoemission from seven groups on silicon. Between channels, a change in the insulator's conduction edge over the channel's valence edge was 0.68 eV off (root mean square), where 0.5 was allowed and predicting no change gives 0.70. A change of insulator was 0.69 eV off for electrons, against 0.64, and 0.87 for holes, against 0.92. Without silica, both were about twice as far off as predicting no change. Against internal photoemission, the conduction edges of insulators other than silica lay 0.5 eV too low on silicon, on average, and 0.5 eV too high on germanium. Barriers for holes were 0.7 eV too high on average, and Al₂O₃'s and HfO₂'s on silicon 0.9 to 2.3 eV too high. Nine of the alloy channels weren't compared, SiGe among them. The channel's gap, which the barrier for electrons subtracts, is unchecked, as are the density, the permittivity and the bonds.", "properties": {}}, "caveats": ["By our own rule, a cell is partly crystallised if its cations' strongest Bragg peak is over half a perfect crystal's. Glassy ones have 0.15 to 0.4 of it, and some lie between.", "The hybrid's gaps of these glasses can miss those of real films by about 2 eV either way. Silica's is 9.9 eV against a measured 8.9 (Afanas'ev and Stesmans, 2000)."], "quench_ps": 14.1, "partly_crystallised": false, "density_g_cm3": 2.634, "optical_permittivity_zz": 2.732, "gap_ev": {"r2scan": 4.751, "hse06": 5.874, "dielectric_dependent_pbe0": 7.751, "dielectric_dependent_pbe0_with_vibrations": 7.341}, "cations": {"Sc": {"anions_around": 5.3, "median_bond_angstrom": 2.075}, "Si": {"anions_around": 4.0, "median_bond_angstrom": 1.629}}, "largest_force_left_ev_angstrom": 0.034, "structure_from_learned_potential": {"lattice_angstrom": [[11.77, 0.0, 0.0], [0.0, 11.77, 0.0], [0.0, 0.0, 11.77]], "sites_fractional": [["Sc", 0.4785, 0.0759, 0.3592], ["O", 0.4688, 0.6041, 0.8495], ["O", 0.9139, 0.1899, 0.0781], ["Sc", 0.7693, 0.9204, 0.9316], ["O", 0.1062, 0.6323, 0.3415], ["O", 0.8285, 0.1783, 0.7103], ["O", 0.5662, 0.244, 0.0707], ["Si", 0.711, 0.2123, 0.4589], ["O", 0.568, 0.0502, 0.734], ["O", 0.0197, 0.8365, 0.4097], ["O", 0.8696, 0.6398, 0.4116], ["O", 0.8117, 0.9908, 0.3802], ["O", 0.69, 0.11, 0.5449], ["O", 0.4642, 0.1166, 0.919], ["Si", 0.7252, 0.9588, 0.269], ["Sc", 0.1575, 0.9609, 0.3518], ["Si", 0.3085, 0.2345, 0.1815], ["O", 0.6207, 0.7437, 0.7048], ["Sc", 0.8455, 0.8038, 0.4069], ["Si", 0.067, 0.4104, 0.5415], ["O", 0.0101, 0.3744, 0.9898], ["Sc", 0.5624, 0.3104, 0.2354], ["Sc", 0.0136, 0.9947, 0.8836], ["O", 0.1696, 0.4791, 0.605], ["Si", 0.1154, 0.7368, 0.4293], ["O", 0.8597, 0.9559, 0.7903], ["O", 0.1627, 0.5404, 0.9678], ["O", 0.1157, 0.6927, 0.5608], ["O", 0.7411, 0.7577, 0.9617], ["Si", 0.2481, 0.0012, 0.7068], ["Si", 0.9455, 0.2581, 0.9628], ["O", 0.5745, 0.8991, 0.8982], ["O", 0.0784, 0.4223, 0.4052], ["O", 0.7628, 0.539, 0.6591], ["Sc", 0.5643, 0.469, 0.8221], ["Sc", 0.4557, 0.5826, 0.506], ["O", 0.6636, 0.3255, 0.7488], ["Si", 0.8888, 0.5102, 0.698], ["O", 0.469, 0.0283, 0.5284], ["O", 0.4211, 0.21, 0.2592], ["O", 0.7353, 0.3168, 0.1792], ["Si", 0.625, 0.7556, 0.5679], ["Sc", 0.9595, 0.0368, 0.1462], ["O", 0.3592, 0.5216, 0.3889], ["O", 0.9109, 0.9448, 0.0141], ["Sc", 0.0607, 0.6693, 0.8731], ["Sc", 0.9638, 0.5335, 0.3091], ["Si", 0.4617, 0.2429, 0.9782], ["Si", 0.5902, 0.3366, 0.6266], ["O", 0.0705, 0.4939, 0.1758], ["Sc", 0.7928, 0.609, 0.0148], ["O", 0.1172, 0.9368, 0.189], ["O", 0.2372, 0.1162, 0.1829], ["Si", 0.2487, 0.8596, 0.9209], ["Si", 0.9073, 0.0853, 0.4206], ["Sc", 0.7794, 0.0067, 0.6401], ["O", 0.8142, 0.5362, 0.1705], ["Si", 0.4722, 0.1014, 0.6437], ["O", 0.2966, 0.9145, 0.8046], ["O", 0.6193, 0.4623, 0.2826], ["O", 0.2396, 0.9387, 0.5869], ["O", 0.6868, 0.3369, 0.5253], ["O", 0.1221, 0.0469, 0.7427], ["O", 0.9956, 0.1827, 0.8607], ["O", 0.3458, 0.1007, 0.6999], ["O", 0.6368, 0.6337, 0.4975], ["O", 0.6143, 0.2076, 0.3612], ["O", 0.9314, 0.0524, 0.5543], ["O", 0.1096, 0.8416, 0.9011], ["O", 0.7688, 0.8292, 0.2576], ["O", 0.5928, 0.9771, 0.2909], ["O", 0.0638, 0.2829, 0.5892], ["Si", 0.5643, 0.0341, 0.8739], ["O", 0.8063, 0.279, 0.9229], ["O", 0.7327, 0.8432, 0.5428], ["Si", 0.2038, 0.6114, 0.6294], ["Si", 0.1905, 0.016, 0.1015], ["O", 0.328, 0.9939, 0.3606], ["O", 0.7727, 0.0446, 0.1698], ["O", 0.5256, 0.4558, 0.6371], ["O", 0.2794, 0.9468, 0.0249], ["O", 0.0125, 0.0739, 0.334], ["O", 0.9474, 0.4776, 0.5736], ["O", 0.3334, 0.6379, 0.6012], ["O", 0.8303, 0.4283, 0.3551], ["O", 0.2313, 0.8054, 0.3995], ["O", 0.3035, 0.7402, 0.9531], ["O", 0.1928, 0.634, 0.7661], ["Sc", 0.0042, 0.1635, 0.6809], ["Sc", 0.7337, 0.1842, 0.0682], ["O", 0.2487, 0.3447, 0.2285], ["O", 0.092, 0.0679, 0.023], ["O", 0.8415, 0.2072, 0.4135], ["O", 0.4978, 0.7826, 0.5176], ["Sc", 0.2161, 0.483, 0.3135], ["O", 0.5021, 0.2336, 0.6156], ["Sc", 0.3616, 0.8814, 0.4891], ["Sc", 0.7674, 0.5249, 0.4902], ["Si", 0.7943, 0.2879, 0.7823], ["Sc", 0.308, 0.5933, 0.8868], ["O", 0.8874, 0.3876, 0.7636], ["O", 0.9539, 0.6072, 0.7661], ["O", 0.3449, 0.2544, 0.0494], ["O", 0.6832, 0.0781, 0.9331], ["Sc", 0.5973, 0.724, 0.8632], ["O", 0.4713, 0.3501, 0.8941], ["O", 0.6785, 0.5496, 0.9121], ["Si", 0.0542, 0.4954, 0.0414], ["Si", 0.7498, 0.4388, 0.2433], ["O", 0.9636, 0.596, 0.0005]]}, "structure_after_r2scan": {"lattice_angstrom": [[11.829, -0.081, -0.302], [-0.081, 11.698, 0.048], [-0.302, 0.048, 11.765]], "sites_fractional": [["Sc", 0.4751, 0.0717, 0.3587], ["O", 0.4642, 0.5959, 0.8533], ["O", 0.9121, 0.187, 0.0783], ["Sc", 0.7672, 0.9161, 0.9305], ["O", 0.1052, 0.6307, 0.3531], ["O", 0.8296, 0.1824, 0.706], ["O", 0.5644, 0.2327, 0.0736], ["Si", 0.709, 0.2088, 0.462], ["O", 0.5571, 0.0569, 0.7368], ["O", 0.0139, 0.835, 0.4124], ["O", 0.8626, 0.636, 0.402], ["O", 0.8071, 0.9904, 0.3832], ["O", 0.6849, 0.1057, 0.5464], ["O", 0.4586, 0.1003, 0.9257], ["Si", 0.7196, 0.9593, 0.268], ["Sc", 0.155, 0.9654, 0.3642], ["Si", 0.3088, 0.2404, 0.1779], ["O", 0.623, 0.7298, 0.7008], ["Sc", 0.8413, 0.8006, 0.4081], ["Si", 0.0871, 0.4093, 0.5438], ["O", 0.0147, 0.3717, 0.9962], ["Sc", 0.5663, 0.3066, 0.2334], ["Sc", 0.0107, 0.9931, 0.8862], ["O", 0.1926, 0.4842, 0.6028], ["Si", 0.1109, 0.7382, 0.4369], ["O", 0.8562, 0.9554, 0.7925], ["O", 0.165, 0.5424, 0.9751], ["O", 0.1132, 0.6957, 0.5692], ["O", 0.7413, 0.7507, 0.9569], ["Si", 0.2424, 0.0081, 0.7093], ["Si", 0.9462, 0.2562, 0.965], ["O", 0.5731, 0.8918, 0.8903], ["O", 0.093, 0.4141, 0.4064], ["O", 0.7754, 0.5376, 0.6279], ["Sc", 0.5546, 0.4595, 0.8208], ["Sc", 0.4523, 0.5933, 0.5121], ["O", 0.6653, 0.329, 0.7436], ["Si", 0.8986, 0.511, 0.6796], ["O", 0.4593, 0.0327, 0.5309], ["O", 0.4213, 0.2138, 0.26], ["O", 0.7348, 0.3142, 0.1738], ["Si", 0.6271, 0.756, 0.566], ["Sc", 0.958, 0.0335, 0.1495], ["O", 0.3599, 0.5304, 0.391], ["O", 0.9098, 0.9404, 0.0161], ["Sc", 0.0632, 0.6675, 0.8681], ["Sc", 0.9673, 0.5305, 0.3147], ["Si", 0.4584, 0.2292, 0.9786], ["Si", 0.5892, 0.3406, 0.6205], ["O", 0.0706, 0.5005, 0.1793], ["Sc", 0.7961, 0.6015, 0.0067], ["O", 0.1152, 0.9409, 0.1983], ["O", 0.2322, 0.125, 0.1868], ["Si", 0.2493, 0.8654, 0.9267], ["Si", 0.905, 0.0852, 0.4242], ["Sc", 0.7851, 0.0044, 0.6375], ["O", 0.8185, 0.5313, 0.1649], ["Si", 0.4626, 0.1085, 0.6439], ["O", 0.2936, 0.9237, 0.8113], ["O", 0.6348, 0.4587, 0.2888], ["O", 0.2322, 0.9459, 0.5883], ["O", 0.6813, 0.3357, 0.5209], ["O", 0.1186, 0.0499, 0.7469], ["O", 0.9948, 0.1826, 0.8643], ["O", 0.3388, 0.1102, 0.6988], ["O", 0.628, 0.6393, 0.4867], ["O", 0.6159, 0.2021, 0.3573], ["O", 0.9334, 0.0527, 0.5587], ["O", 0.1109, 0.8413, 0.9023], ["O", 0.7591, 0.8284, 0.2589], ["O", 0.5887, 0.9785, 0.2871], ["O", 0.083, 0.2827, 0.5974], ["Si", 0.5593, 0.0283, 0.8733], ["O", 0.8096, 0.2816, 0.9174], ["O", 0.7366, 0.8414, 0.5466], ["Si", 0.2114, 0.6194, 0.6334], ["Si", 0.187, 0.0181, 0.1101], ["O", 0.3243, 0.9912, 0.3623], ["O", 0.7709, 0.0424, 0.1692], ["O", 0.5262, 0.4603, 0.6326], ["O", 0.2738, 0.9504, 0.0355], ["O", 0.0067, 0.0751, 0.3396], ["O", 0.9719, 0.4773, 0.5709], ["O", 0.3339, 0.6646, 0.601], ["O", 0.841, 0.4205, 0.3524], ["O", 0.2245, 0.8084, 0.4075], ["O", 0.3114, 0.7483, 0.9585], ["O", 0.2001, 0.6325, 0.771], ["Sc", 0.0056, 0.1713, 0.6857], ["Sc", 0.7332, 0.1809, 0.0643], ["O", 0.2574, 0.3575, 0.2149], ["O", 0.0864, 0.0665, 0.028], ["O", 0.8387, 0.2067, 0.4224], ["O", 0.5007, 0.7929, 0.5182], ["Sc", 0.2172, 0.4859, 0.3128], ["O", 0.4971, 0.2392, 0.6099], ["Sc", 0.3572, 0.8808, 0.5007], ["Sc", 0.7489, 0.5233, 0.4639], ["Si", 0.7971, 0.2923, 0.7764], ["Sc", 0.3098, 0.597, 0.902], ["O", 0.8899, 0.3921, 0.7552], ["O", 0.9563, 0.6115, 0.755], ["O", 0.344, 0.2481, 0.0456], ["O", 0.6805, 0.074, 0.9325], ["Sc", 0.5951, 0.7167, 0.8588], ["O", 0.4719, 0.3327, 0.8896], ["O", 0.6766, 0.5414, 0.9042], ["Si", 0.0566, 0.4965, 0.0438], ["Si", 0.7586, 0.433, 0.239], ["O", 0.9657, 0.5929, 0.9921]]}, "run_times": ["r²SCAN and HSE06 on the channel's crystal in our DFT code (8 atoms): 44 s on 16 vCPUs (Intel Xeon).", "melt, quench and vibrations of the glass with PET-MAD, 6 runs (110 atoms): 1,724 to 2,504 s each on 4 vCPUs (AMD EPYC).", "r²SCAN relaxation of the glass in our DFT code, 6 runs (110 atoms): 144 to 370 s each on 16 vCPUs (AMD EPYC, Intel Xeon).", "levels of the glass in our DFT code, once with HSE06 and twice with dielectric-dependent PBE0, 6 runs (110 atoms): 204 to 1,012 s each on 16 vCPUs (AMD EPYC).", "melt and quench of the insulator on the channel with PET-MAD, 10 runs (236 atoms): 1,069 to 1,780 s each on 16 vCPUs (AMD EPYC).", "r²SCAN relaxation of the stack in our DFT code, 10 runs (236 atoms): 254 to 833 s each on 16 vCPUs (AMD EPYC, Intel Xeon)."]}